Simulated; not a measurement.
{"formula": "SiC", "space_group": "P3m1", "property": "vacancy", "of": {"defect": "C vacancy", "site": ["C", "1a", 0, 0, 0.9342], "charge": 0}, "method": {"name": "r²SCAN supercell, relaxed in a fixed cell", "program": "dft", "known_error": "In 25 pure metals the vacancy's energy was 0.3 eV from the measured one on average and up to 1.1 eV off, and five vacancies other than O's in compounds with a gap were 0.2 to 1.1 eV too low; no alloy or metallic compound was checked, and of magnetic compounds only two oxides, whose O vacancies were 0.3 and 0.9 eV too high."}, "notes": ["It is in a supercell of 342 atoms that repeats every 9.2 Å.", "In the compound the chemical potential of C is at most its element's, and wherever it is lower, the vacancy costs less by as much.", "Only the neutral defect was calculated, though in a crystal with a gap a charged one may cost less.", "An element's sites are numbered in the order in which the structure lists them.", "The remaining notes are on the crystal's structure and ground state.", "The gap in r²SCAN is typically 20 to 30% too narrow, by our tests."], "structure": {"cell": {"a": 3.078, "c": 47.85}, "sites": [["Si", "1a", 0, 0, 0], ["Si", "1a", 0, 0, 0.1053], ["Si", "1a", 0, 0, 0.2106], ["Si", "1a", 0, 0, 0.3159], ["Si", "1a", 0, 0, 0.5264], ["Si", "1a", 0, 0, 0.6842], ["Si", "1a", 0, 0, 0.8947], ["Si", "1b", "1/3", "2/3", 0.0527], ["Si", "1b", "1/3", "2/3", 0.2632], ["Si", "1b", "1/3", "2/3", 0.4211], ["Si", "1b", "1/3", "2/3", 0.6316], ["Si", "1b", "1/3", "2/3", 0.7368], ["Si", "1b", "1/3", "2/3", 0.8421], ["Si", "1c", "2/3", "1/3", 0.1579], ["Si", "1c", "2/3", "1/3", 0.3684], ["Si", "1c", "2/3", "1/3", 0.4737], ["Si", "1c", "2/3", "1/3", 0.579], ["Si", "1c", "2/3", "1/3", 0.7895], ["Si", "1c", "2/3", "1/3", 0.9474], ["C", "1a", 0, 0, 0.0395], ["C", "1a", 0, 0, 0.1447], ["C", "1a", 0, 0, 0.25], ["C", "1a", 0, 0, 0.3553], ["C", "1a", 0, 0, 0.5659], ["C", "1a", 0, 0, 0.7238], ["C", "1a", 0, 0, 0.9342], ["C", "1b", "1/3", "2/3", 0.0922], ["C", "1b", "1/3", "2/3", 0.3028], ["C", "1b", "1/3", "2/3", 0.4607], ["C", "1b", "1/3", "2/3", 0.671], ["C", "1b", "1/3", "2/3", 0.7763], ["C", "1b", "1/3", "2/3", 0.8816], ["C", "1c", "2/3", "1/3", 0.1975], ["C", "1c", "2/3", "1/3", 0.4079], ["C", "1c", "2/3", "1/3", 0.5132], ["C", "1c", "2/3", "1/3", 0.6185], ["C", "1c", "2/3", "1/3", 0.8291], ["C", "1c", "2/3", "1/3", 0.987]], "relaxed_in": "r²SCAN", "starting_structure": "a measured one from the Crystallography Open Database"}, "values": {"formation_energy_with_its_atom_put_in_its_element_eV": 4.9, "the_same_with_no_atom_moved_eV": 5.19, "element_as": "graphite (space group P6_3/mmc)", "change_of_net_moment_muB": 0.0}, "ground_state": {"method": "r²SCAN", "program": "dft", "energy_above_hull_meV_per_atom": 0, "magnetic_order": "none"}, "notes_on_the_results": {"notes": ["Of the sites that DFT relaxed, the cheapest is C7. The energy with no atom moved is rough, since it adds the gain by relaxing as found on the relaxation's coarser k-points.", "Relaxing moves the nearest atoms: 4 Si by 0.01 to 0.11 Å inwards.", "The crystal's gap in r²SCAN is 2.34 eV, and the vacancy leaves 2.0 electrons in it, about 1.1 eV above the valence band (from 0.9 to 1.3 eV in this cell).", "A learned potential (PET-OMat) gave DFT its first guesses, and found no other low minimum by pushing the atoms around this vacancy. DFT also started with the vacancy's four neighbours drawn together in two pairs. That gave the lowest form. In it the two shortest distances between those neighbours are 2.69 to 2.86 Å and the other four 3.09 to 3.18 Å, against 3.08 Å in the crystal. Such a search can miss a still lower form. Also relaxed: C15 from a starting structure with its neighbours drawn together in pairs, at the same energy (its largest move is Si's 0.25 Å and its highest filled level lies about 1.1 eV above the valence band); C11 from a starting structure with its neighbours drawn together in pairs, at the same energy (its largest move is Si's 0.25 Å and its highest filled level lies about 1.1 eV above the valence band); C16 from a starting structure with its neighbours drawn together in pairs, 0.02 eV higher (its largest move is Si's 0.25 Å and its highest filled level lies about 1.1 eV above the valence band); C12 from a starting structure with its neighbours drawn together in pairs, 0.02 eV higher; C3 from a starting structure with its neighbours drawn together in pairs, 0.02 eV higher; C1 from a starting structure with its neighbours drawn together in pairs, 0.02 eV higher; C2 from a starting structure with its neighbours drawn together in pairs, 0.02 eV higher; C17 from a starting structure with its neighbours drawn together in pairs, 0.06 eV higher; C4 from a starting structure with its neighbours drawn together in pairs, 0.06 eV higher; C13 from a starting structure with its neighbours drawn together in pairs, 0.06 eV higher; C18 from a starting structure with its neighbours drawn together in pairs, 0.14 eV higher; C5 from a starting structure with its neighbours drawn together in pairs, 0.14 eV higher; and 25 more."]}, "run_times": {"this_property": ["Choice of a supercell: 1 s on 16 vCPUs (AMD EPYC).", "The learned potential PET-OMat, relaxations of a supercell with a vacancy (341 atoms, 19 defect positions): 8.2 min on 16 vCPUs (AMD EPYC).", "r²SCAN relaxation in a fixed cell, 38 runs (341 atoms, 4 k-points): from 60 s (5 steps) to 2.9 min (spin-polarised, 4 steps) on 16 vCPUs (AMD EPYC), summing to 65 min.", "r²SCAN single point, 61 runs: from 8 s (38 atoms, 81 k-points) to 4.1 min (341 atoms, 9 k-points, spin-polarised) on 16 vCPUs (AMD EPYC), summing to 96 min.", "r²SCAN single point (38 atoms, 36 k-points): 13 s on 4 vCPUs (AMD EPYC).", "r²SCAN relaxation in a fixed cell, 22 runs (4 k-points): from 1.7 min (341 atoms, 8 steps) to 6.2 min (341 atoms, 7 steps) on 16 vCPUs (Intel Xeon), summing to 72 min.", "r²SCAN single point, 63 runs (341 atoms): from 87 s (4 k-points, spin-polarised) to 11 min (9 k-points) on 16 vCPUs (Intel Xeon), summing to 6.1 h.", "r²SCAN single point (341 atoms, 4 k-points): 9.0 min on 4 vCPUs (Intel Xeon).", "Together these used 162 vCPU-hours.", "Its runs, timed or not, include those on the perfect crystal, but not any shared ones behind its element's energy."]}}